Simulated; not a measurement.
{"formula": "Y2ScAuN", "space_group": "P4/mmm", "property": "electric field gradients and quadrupole couplings", "method": {"name": "r²SCAN", "program": "dft", "known_error": "These runs use's own PAW data, which differ from the ground state's."}, "notes": ["The gradients are for atoms at rest. Vzz is the tensor's principal value of largest size. A coupling is the size of eQVzz/h, for the isotope's tabulated quadrupole moment Q (Stone, IAEA, INDC(NDS)-0833, 2021).", "Spin–orbit coupling is left out, which can move the gradients at and beside Au. In our tests it moved some heavy elements' by next to nothing, and Bi's in Bi₂Se₃ by over half."], "caution": "Some of these results are doubtful; see the notes after them.", "structure": {"cell": {"a": 4.829, "c": 4.261}, "sites": [["Y", "2e", 0, 0.5, 0.5], ["Sc", "1a", 0, 0, 0], ["Au", "1c", 0.5, 0.5, 0], ["N", "1b", 0, 0, 0.5]], "relaxed_in": "r²SCAN", "starting_structure": "a calculated one from the Alexandria database"}, "values": {"sites": {"Y": {"Vzz_1e21_V_per_m2": -10.2, "asymmetry": 0.05}, "Sc": {"Vzz_1e21_V_per_m2": -11.9, "asymmetry": 0.0, "isotope": "45Sc", "quadrupole_coupling_size_MHz": 63.5, "highest_NQR_line_MHz": 13.6}, "Au": {"Vzz_1e21_V_per_m2": 26.8, "asymmetry": 0.0, "Vzz_axis": "along c", "isotope": "197Au", "quadrupole_coupling_size_MHz": 354, "highest_NQR_line_MHz": 177}, "N": {"Vzz_1e21_V_per_m2": -1.62, "asymmetry": 0.0, "isotope": "14N", "quadrupole_coupling_size_MHz": 0.8, "highest_NQR_line_MHz": 0.6}}}, "ground_state": {"method": "r²SCAN", "program": "dft", "energy_above_hull_meV_per_atom": 100, "magnetic_order": "none"}, "notes_on_the_results": {"notes": ["By Löwdin's projections in the DFT code, Au's d orbitals hold 9.55 electrons, and dxy + dx²−y² − (dxz + dyz)/2 − dz² is 0.00, with z along the axis of Vzz. These counts move charge from anions to cations, so they compare only between sites with like neighbours, and to about 0.03 electron. A positive imbalance makes Vzz more positive, but uneven p orbitals, which aren't counted, often outweigh it.", "The gradient at Au is less sure than the known error says. Those of linear gold(I) were 11 to 38% too small, and those of square-planar gold(III) up to 1.9 mm/s off, most of all where the measured one is near zero.", "At Y, Sc and N, a coarser mesh of k-points may change the gradient by up to a quarter, or by 0.04 × 10²¹ V/m² where it is small."]}, "run_times": {"this_property": ["r²SCAN single point with electric field gradients (5 atoms, 3,744 k-points): 91 s on 4 vCPUs (Intel Xeon).", "r²SCAN single point with electric field gradients on a coarser k-mesh as a check (5 atoms, 1,936 k-points): 21 s on 4 vCPUs (Intel Xeon).", "r²SCAN single point (5 atoms, 800 k-points): 8 s on 4 vCPUs (AMD EPYC).", "Together these used 8.0 vCPU-minutes."]}}